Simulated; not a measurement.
{"formula": "Ti4TaMo", "space_group": "C2/m", "property": "Bader charges", "method": {"name": "r²SCAN, with Bader's analysis of the density", "program": "our DFT code", "known_error": "In our tests on over 100 crystals, our DFT code's and VASP's mean charges of an element differed by 0.01 e in the median, and by about 0.3 e at most, in perchlorates, where our DFT code's match a calculation with all the electrons."}, "notes": ["Sites are numbered by element in the order of the structure's list, and are given only where an element's atoms differ by 0.05 e or more.", "A Bader charge is not an oxidation state: in a salt it's usually smaller, and in an alloy it also counts how the atoms share the space.", "Our own script averages the atoms' charges, and gives any maximum of the density on a bond between two like atoms of a non-metal or metalloid to those atoms.", "Electrons between the atoms, as in an electride, count as an atom's unless the density has a maximum there.", "The values leave out spin–orbit coupling."], "caution": "The crystal's structure or ground state is in some doubt; see the notes after the results.", "structure": {"cell": {"a": 9.658, "b": 4.556, "c": 5.59, "beta": 124.65}, "sites": [["Ti", "4i", 0.3065, 0, 0.6599], ["Ti", "4i", 0.3465, 0, 0.188], ["Ta", "2a", 0, 0, 0], ["Mo", "2c", 0, 0, 0.5]], "relaxed_in": "r²SCAN", "starting_structure": "a calculated one from the Alexandria database"}, "values": {"mean_charges_e": {"Ti": 0.78, "Ta": -1.16, "Mo": -1.97}, "charges_of_unlike_sites_e": {"Ti1": 0.69, "Ti2": 0.88}, "mean_basin_volumes_Å3": {"Ti": 12.7, "Ta": 25.1, "Mo": 25.1}}, "ground_state": {"method": "r²SCAN", "program": "our DFT code", "energy_above_hull_meV_per_atom": 46, "magnetic_order": "antiferromagnetic", "kind_of_order_is_decided_in_this_method": false}, "notes_on_the_results": {"notes": ["The remaining notes are on the crystal's structure and ground state.", "The magnetic order is undecided, since the lowest states are too close to rank with confidence. Only some starts reach its moments, and DFT often gives such a metal moments that the real one lacks, so this one's may not be real."]}, "run_times": {"this_property": ["Our DFT code, r²SCAN single point with Bader charges (12 atoms, 512 k-points, spin-polarised): 76 s on 16 vCPUs (AMD EPYC)."]}}